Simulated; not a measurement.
{"formula": "CaAgScSe3", "space_group": "P2_1/m", "property": "refractive index and optical absorption", "method": {"name": "r²SCAN by independent particles, moved to HSE06's gap, without excitons, local fields, phonons or spin–orbit coupling", "program": "dft", "known_error": "In our tests on 54 crystals with direct gaps over 1.2 eV, it missed the refractive index measured below the gap by 3% on average, while Abbe numbers were about a quarter too high, and absorption near the edge was often only half the measured."}, "notes": ["The onsets share the error of HSE06's gap. In our tests on 80 compounds of Cu or Ag, HSE06 missed the measured gap by 0.35 eV on average, and was usually too narrow.", "Coordinates of k are in the reciprocal axes of the conventional cell.", "The remaining notes are on the crystal's structure and ground state.", "r²SCAN puts Cu's and Ag's filled d levels too high, so such a compound's gap is typically 0.6 to 1.1 eV too narrow, and can close."], "caution": "Some of these results are doubtful; see the notes after them.", "structure": {"cell": {"a": 7.721, "b": 3.967, "c": 9.338, "beta": 105.1}, "sites": [["Ag", "2e", 0.0975, 0.25, 0.0887], ["Ca", "2e", 0.2277, 0.25, 0.7718], ["Sc", "2e", 0.6819, 0.25, 0.6636], ["Se", "2e", 0.0803, 0.25, 0.3604], ["Se", "2e", 0.5696, 0.25, 0.3603], ["Se", "2e", 0.7033, 0.25, 0.9683]], "relaxed_in": "r²SCAN", "starting_structure": "a calculated one from the Open Quantum Materials Database"}, "values": {"refractive_index_at_long_wavelengths": 2.76, "electronic_permittivity": 7.62, "refractive_index_at_589_nm": 3.14, "refractive_index_at_589_nm_by_polarisation": {"at 11° from c": 3.07, "along b": 3.11, "at 26° from a": 3.24}, "birefringence_at_long_wavelengths": 0.041, "birefringence_at_589_nm": 0.17, "abbe_number": null, "onset_of_direct_absorption_at_1_per_μm_eV": 2.08, "onset_above_band_gap_eV": 0.77, "onset_of_direct_absorption_at_10_per_μm_eV": 2.73, "direct_absorption_at_589_nm_per_μm": 1.3, "efficiency_of_an_ideal_solar_cell_0.5_μm_thick_by_direct_absorption_percent": 18.1}, "ground_state": {"method": "r²SCAN", "program": "dft", "energy_above_hull_meV_per_atom": 50, "magnetic_order": "none"}, "notes_on_the_results": {"notes": ["Every transition is moved up by 0.52 eV, which makes the least direct gap 1.44 eV, as in HSE06. The band gap in HSE06 is 1.31 eV, and without phonons nothing is absorbed between the two.", "The transition across r²SCAN's least direct gap, at a point near k = (0.01, 0, 0.26), is weak: its Kane energy 2|p|²/m is 0.07 eV, as a mean over polarisations. The first transition at that point whose mean Kane energy is 1 eV or more lies 1.66 eV higher.", "Direct absorption that is under 1 per μm, but can still matter in a thick piece, begins at the least direct gap of 1.44 eV.", "Some polarisation reaches 1 per μm at 1.55 eV, and at 2.43 eV all of them do, a spread of 0.88 eV. The first polarisation lies along b and the last at 16° from c, 90° apart. In between, the strongest absorption falls back to 1.6 per μm, at 2.08 eV.", "Up to 8 eV, the mean ε₂, smoothed, has peaks of 9.1 at 3.5 eV, 8.7 at 4.4 eV and 8.7 at 5.3 eV.", "Light of 589 nm lies above the direct gap, so the index there is the real part of a complex one, which we haven't tested and which can change fast with the wavelength. The mean index rises by 0.3976 from 656 to 486 nm, for an Abbe number of 5.4, which doesn't count, since the crystal absorbs at or near those wavelengths.", "Sunlight (AM1.5G) offers 35.6 mA/cm² above the band gap of 1.31 eV, of which a film 500 nm thick on a mirror, with no reflection at its front, absorbs 19.7 by direct transitions. With only the radiative loss of a perfect absorber with that gap, a film's efficiency would be 18.1%."]}, "run_times": {"this_property": ["HSE06 single point with band energies (12 atoms, 70 k-points, bands at 3 k-points): 50 s on 16 vCPUs (AMD EPYC).", "r²SCAN single point with independent-particle optics, 2 runs (12 atoms, 120 k-points): 44 s (1 k-point for the optics, 38 empty bands) and 14 min (72 empty bands) on 4 vCPUs (AMD EPYC).", "Together these used 72 vCPU-minutes."]}}